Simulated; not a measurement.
{"formula": "Pb5V3O12Cl", "space_group": "P6_3/m", "property": "elastic stiffness", "method": {"name": "r²SCAN, from the stresses under strains of about 1% with the atoms relaxed, at 0 K", "program": "dft", "known_error": "In our tests of r²SCAN on semiconductors and insulators without moments, the bulk modulus was typically 6% from the measured one (167 crystals), and the shear modulus 4%, mostly too high (57)."}, "notes": ["The constants are the independent ones, in Voigt's notation, with x along a and y in the plane of a and b.", "The first three moduli are a polycrystal's, as Hill's means of Reuss's and Voigt's bounds, and they give the sound speeds and the Debye temperature. The hydrostatic bulk modulus is a single crystal's, in the limit of zero pressure. The minimum conductivity is Cahill's estimate of what vibrations alone would carry in the same solid fully disordered, at high temperature, and isn't the crystal's.", "An elastically stable crystal can still have unstable vibrations.", "The values leave out spin–orbit coupling.", "The remaining notes are on the crystal's structure and ground state.", "In our tests on thirteen oxides of pentavalent V, the gap in r²SCAN was from 13% narrower than the measured one to 30% wider, and more often wider.", "With spin–orbit coupling a gap in r²SCAN is usually too narrow, so it needn't be nearer the real one than the gap without."], "caution": "The crystal's structure or ground state is in some doubt; see the notes after the results.", "values": {"bulk_modulus_GPa": 49.0, "shear_modulus_GPa": 23.6, "young_modulus_GPa": 60.9, "poisson_ratio": 0.29, "elastically_stable": true, "elastic_constants_GPa": {"C11": 71.0, "C12": 22.9, "C13": 42.9, "C33": 103, "C44": 25.0}, "density_g_per_cm3": 6.86, "hydrostatic_bulk_modulus_GPa": 46.7, "bulk_modulus_bounds_GPa": [46.7, 51.3], "shear_modulus_bounds_GPa": [23.2, 23.9], "universal_anisotropy_index": 0.23, "bulk_over_shear_modulus": 2.08, "young_moduli_along_x_y_z_GPa": [52.6, 52.6, 63.5], "linear_compressibilities_along_x_y_z_per_TPa": [10.0, 10.0, 1.36], "longitudinal_sound_speed_km_per_s": 3.43, "transverse_sound_speed_km_per_s": 1.85, "mean_sound_speed_km_per_s": 2.07, "debye_temperature_K": 243, "minimum_lattice_thermal_conductivity_W_per_m_K": 0.62}, "measured": ["Measured: density 6.9 g/cm³ (vanadinite, specific gravity).", "Measured: density 6.8 g/cm³ (vanadinite).", "Measured: density 6.88 g/cm³ (vanadinite, from specific gravity)."], "structure": {"cell": {"a": 10.443, "c": 7.264}, "sites": [["Pb", "4f", "1/3", "2/3", 0.0091], ["Pb", "6h", 0.2613, 0.0256, 0.25], ["V", "6h", 0.4132, 0.3858, 0.25], ["O", "6h", 0.1602, 0.656, 0.25], ["O", "6h", 0.5176, 0.1224, 0.25], ["O", "12i", 0.0877, 0.3591, 0.5634], ["Cl", "2b", 0, 0, 0]], "relaxed_in": "r²SCAN", "starting_structure": "a measured one from the Crystallography Open Database"}, "ground_state": {"method": "r²SCAN", "program": "dft", "energy_above_hull_meV_per_atom": 0, "magnetic_order": "none"}, "notes_on_the_results": {"notes": ["The remaining notes are on the crystal's structure and ground state.", "The ground state's band edges weren't searched for again with spin–orbit coupling, so its gap with that may be too wide."]}, "run_times": {"this_property": ["r²SCAN relaxation in a fixed cell for the elastic constants, 5 runs (42 atoms, 36 k-points): from 10 s (1 step) to 96 s (11 steps) on 16 vCPUs, summing to 5.2 min."]}}